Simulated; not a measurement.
{"formula": "Ta2O5", "space_group": "C2/c", "property": "point defect", "of": {"defect": "F on O's site", "site": ["O", "8f", 0.1103, 0.4452, 0.975]}, "method": {"name": "HSE06 supercell at one k-point, with the atoms relaxed from where r²SCAN left them after a search in PBEsol, and corrected for its size, with r²SCAN's changes of energy in a larger supercell of 168 atoms", "program": "VASP 6.6.1, with our DFT code for the band gap and the permittivities, and pydefect 0.10.1 for the correction", "known_error": "Twenty donors' levels were 0.13 eV from measured ones on average, but the eight deeper than 0.1 eV were 0.3 off and the worst 1.2; those tests had no larger supercell and no relaxation in the hybrid."}, "notes": ["Only the nearest neighbours are listed, so longer bonds may be left out. An element's sites are numbered in the order in which the structure lists them.", "In such a compound of Ta, HSE06's gap may be too wide as well as too narrow, and the levels' depths err with it.", "The remaining notes are on the crystal's structure and ground state.", "In a wide-gap oxide of Ti, V, Nb, Ta, Mo or W, the gap in r²SCAN is typically 0 to 15% below the measured edge of absorption, by our tests."], "caution": "Some of these results are doubtful; see the notes after them.", "structure": {"cell": {"a": 12.82, "b": 4.867, "c": 5.534, "beta": 103.83}, "sites": [["Ta", "8f", 0.1403, 0.2463, 0.2653], ["O", "4e", 0, 0.1032, 0.25], ["O", "8f", 0.1103, 0.4452, 0.975], ["O", "8f", 0.2049, 0.0707, 0.6276]], "relaxed_in": "r²SCAN", "starting_structure": "a calculated one from the Open Quantum Materials Database"}, "values": {"host_band_gap_eV": 4.7, "stable_charges": [1, 0], "further_charges_may_be_stable": true, "transition_levels": [{"charges": "+1/0", "above_valence_band_eV": null, "below_conduction_band_eV": null}]}, "ground_state": {"method": "r²SCAN", "program": "our DFT code", "energy_above_hull_meV_per_atom": 0, "magnetic_order": "none"}, "notes_on_the_results": {"notes": ["Charges from +1 to −1 were calculated, in a supercell of 70 atoms whose images lie 9.7 Å apart. There, at one mean-value k-point, away from Γ, VASP relaxed 24 defect structures with PBEsol, and then, with r²SCAN, the best at each charge that the defect held. A relaxation stops, often at its first step in the second functional, once it is predicted to gain under 4 meV more in the first or 8 meV in the second, and that gain is counted. One that runs out of steps may have up to 50 meV left. The size correction (after Kumagai and Oba) uses a static permittivity of 20 to 47 by axis. Each of three sites of O had its own search through the charges. The numbers here are for the site O2, on which the defect costs least in r²SCAN, to within 0.05 eV, at a charge of 0.", "VASP then relaxed the perfect cell and two of the defect's structures in HSE06, on the same lattice. The perfect cell's atoms moved by up to 0.04 Å, which gained 0.08 eV, and the defect's structures were given the same moves beforehand. The valence-band top is the perfect cell's highest level, moved by r²SCAN's step from its k-point to the true top. The gap of 4.70 eV is HSE06's by our DFT code on r²SCAN's structure, plus the 0.01 eV by which relaxing widened it at the cell's k-point. These values leave out spin–orbit coupling, which narrows the ground state's gap by 0.04 eV.", "With r²SCAN, VASP also relaxed the states that are stable or nearly so in a larger supercell, of 168 atoms whose images lie 12.8 Å apart, and corrected them likewise. That changed their energies by +0.01 eV at +1 and −0.01 eV at 0. HSE06 wasn't run in that cell, and its energies at those charges are given the same changes.", "As the Fermi level rises through the gap, the defect's charge goes from +1 to 0. (+1/0) isn't settled: at a charge of 0, the study in r²SCAN, with self-interaction taken out, traps its electron, and the hybrid binds it less than that study does, and by under 0.6 eV if at all, starting from a structure from that study. It isn't known whether the defect can turn negative.", "Counting from the valence-band top, the study from r²SCAN's energies, in HSE06's gap of 4.69 eV on r²SCAN's structure, has (+1/0) at 4.21 eV. That study's energy at a charge of 0 isn't plain r²SCAN's, whose self-interaction tends to spread a carrier. The trapped electron's energy is taken from its orbital, as calculated in the same structure without that carrier.", "At a charge of +1, it has 2 Ta at 2.01 to 2.14 Å, where O had 2 Ta at 1.83 to 1.99 Å.", "The defect's own relaxation in HSE06 gained 0.01 eV at +1. With self-interaction taken out, the study in r²SCAN traps an electron 0.48 eV from the conduction-band bottom, at a charge of 0. Methods can differ by half an eV or more on such a carrier, even on one structure.", "The levels on the other sites are only for information, and are from r²SCAN's energies in the first supercell, counted from HSE06's valence-band top. On O3 it costs 0.26 eV more in mid-gap, and has (+1/0) shallow, about 0.03 eV from the conduction-band bottom by a hydrogen-like model. On O1 it costs 0.30 eV more in mid-gap, and has (+1/0) at 4.35 eV.", "These further numbers aren't settled. A state at a charge of 0 isn't counted, since a carrier is bound less than in r²SCAN with its self-interaction taken out. If it is counted, then by HSE06's own states, at +1 and 0, (+1/0) lies 0.27 eV below the conduction-band bottom.", "No starting structure put a second electron into the first one's distortion, so a state with two may lie lower than any here, which would deepen its level or add one."]}, "run_times": {"this_property": ["Our DFT code, r²SCAN single point (14 atoms, 60 k-points): 4 s on 4 vCPUs (AMD EPYC).", "Our DFT code, HSE06 single point with band energies (14 atoms, 36 k-points, bands at 7 k-points): 61 s on 16 vCPUs (AMD EPYC).", "Our DFT code, r²SCAN single point with band energies (14 atoms, 120 k-points, bands at 4 k-points): 8 s on 4 vCPUs (AMD EPYC).", "Our DFT code, r²SCAN DFPT Γ-point phonons, permittivity and Born charges with their ground state (14 atoms, 60 k-points, 60-point k-mesh for the density and further k-points of its own for the field's response): 23 s on 16 vCPUs (AMD EPYC).", "pydefect, finite-size charge corrections, 33 runs: 1 to 4 s each on 4 vCPUs (AMD EPYC), summing to 70 s.", "Its runs, timed or not, include those on the perfect crystal, and the semilocal search for the defect's structures."]}}